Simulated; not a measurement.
{"material": "amorphous Al₀.₉Ga₀.₁O₀.₉₁N₀.₃₉ on GaN", "family": "amorphous insulators on GaN and silicon carbide", "design": {"channel": "GaN", "host": "Al", "guest": "Ga", "share": 0.1, "nitrogen": 0.3}, "what": "one cell of amorphous Al₀.₉Ga₀.₁O₀.₉₁N₀.₃₉", "formula": "Al50Ga6N22O51", "method": "Quenched from the melt with the learned potential PET-MAD, which also gave the vibrations, and relaxed with its cell in r²SCAN (our DFT code). The gap with vibrations is from one snapshot, so its difference from the gap at rest is noisy. A gap is at Γ. It passes over one filled level for every 20 anions, and up to as many empty ones that are spread over fewer than ten atoms. The optical permittivity is from r²SCAN in VASP.", "check_against_measurements": {"summary": "Barriers for holes were compared with 18 photoemission values from three groups, mostly of simple oxides on GaN. A change of insulator within one group's values was 0.63 eV off, against 1.03 eV for predicting no change, but among the metal oxides alone it was hardly better than predicting no change. Barriers for electrons failed the same check (1.6 eV off, no better than no change), and oxynitrides, the interface's own dipole and the other properties are unchecked.", "properties": {"barrier for holes": {"bar": "missed, with an error in a change of 0.63 eV, where 0.5 was allowed and predicting no change gives 1.03", "least_change_taken_as_resolved": "0.65 eV"}}, "failed": {"barrier for electrons": "an error in a change of 1.63 eV, against a bar of 0.50 and 1.60 for predicting no change"}}, "known_limit": "Against 12 measured cases on GaN and SiC, ten of this method's conduction edges were within about 0.8 eV, as often high as low. MgO's was about 3 eV too low, and that of an oxide of Al and Ti 1.5 eV too high. So a change in the barrier for electrons between insulators was no better than predicting none.", "caveats": ["By our own rule, a cell is partly crystallised if its cations' strongest Bragg peak is over half a perfect crystal's. Glassy ones have 0.15 to 0.4 of it, and some lie between.", "The hybrid's gaps of these glasses can miss those of real films by about 2 eV either way. Silica's is 9.9 eV against a measured 8.9 (Afanas'ev and Stesmans, 2000), and MgO's barriers on GaN are 2.3 eV for holes and 0.1 for electrons, against a measured 1.2 and 2.8 (Supardan and colleagues, 2019)."], "quench_ps": 14.1, "partly_crystallised": false, "gap_ev": {"r2scan": 2.704, "hse06": 3.611, "dielectric_dependent_pbe0": 4.869, "dielectric_dependent_pbe0_with_vibrations": 4.906}, "cations": {"Al": {"anions_around": 4.14, "median_bond_angstrom": 1.826}, "Ga": {"anions_around": 4.167, "median_bond_angstrom": 1.918}}, "largest_force_left_ev_angstrom": 0.043, "structure_from_learned_potential": {"lattice_angstrom": [[11.564, 0.0, 0.0], [0.0, 11.564, 0.0], [0.0, 0.0, 11.564]], "sites_fractional": [["Al", 0.0006, 0.1534, 0.2161], ["Al", 0.2102, 0.8187, 0.8228], ["Al", 0.6435, 0.3618, 0.7236], ["O", 0.8909, 0.8491, 0.9141], ["O", 0.4868, 0.4596, 0.4132], ["Al", 0.6271, 0.2676, 0.1331], ["Al", 0.9494, 0.919, 0.0351], ["O", 0.511, 0.6179, 0.8293], ["Al", 0.3927, 0.282, 0.1032], ["Ga", 0.2272, 0.4547, 0.251], ["O", 0.685, 0.5022, 0.2726], ["Al", 0.1987, 0.9878, 0.5081], ["O", 0.4828, 0.879, 0.1805], ["O", 0.2309, 0.9681, 0.8081], ["Al", 0.1299, 0.306, 0.0738], ["N", 0.8572, 0.1123, 0.251], ["Al", 0.7284, 0.057, 0.0149], ["O", 0.1149, 0.4328, 0.3737], ["N", 0.7583, 0.6991, 0.8003], ["O", 0.1264, 0.9089, 0.3959], ["O", 0.9957, 0.2826, 0.1363], ["N", 0.3201, 0.9823, 0.0708], ["Al", 0.4048, 0.85, 0.0362], ["Al", 0.6079, 0.7357, 0.8577], ["Al", 0.1208, 0.0584, 0.744], ["N", 0.7119, 0.8013, 0.5278], ["O", 0.9032, 0.5074, 0.9696], ["Al", 0.8204, 0.6928, 0.5075], ["O", 0.7198, 0.7349, 0.1856], ["Al", 0.8565, 0.982, 0.8324], ["N", 0.842, 0.926, 0.6817], ["N", 0.2886, 0.3851, 0.5701], ["Al", 0.1822, 0.0373, 0.0326], ["N", 0.8694, 0.3483, 0.3702], ["O", 0.9071, 0.5538, 0.1842], ["O", 0.466, 0.0562, 0.8085], ["Al", 0.7232, 0.8061, 0.6827], ["N", 0.2395, 0.1647, 0.7176], ["O", 0.4697, 0.1615, 0.1759], ["O", 0.0206, 0.7164, 0.3124], ["O", 0.7384, 0.3138, 0.6111], ["O", 0.1033, 0.0411, 0.1736], ["Al", 0.046, 0.6518, 0.6609], ["Al", 0.7648, 0.9589, 0.5292], ["O", 0.3245, 0.536, 0.779], ["O", 0.5276, 0.4243, 0.6448], ["Al", 0.9857, 0.8652, 0.6577], ["Al", 0.225, 0.4613, 0.6985], ["Al", 0.978, 0.1701, 0.9292], ["Ga", 0.5219, 0.1826, 0.3533], ["Al", 0.4308, 0.6073, 0.4157], ["Al", 0.1577, 0.7693, 0.0497], ["Al", 0.0177, 0.5438, 0.0725], ["O", 0.2248, 0.1378, 0.4915], ["O", 0.0914, 0.9746, 0.6165], ["Ga", 0.4619, 0.5564, 0.6884], ["O", 0.3307, 0.7623, 0.7433], ["Ga", 0.8104, 0.5568, 0.7528], ["O", 0.1547, 0.5634, 0.6042], ["O", 0.5337, 0.2269, 0.5221], ["Al", 0.8105, 0.3914, 0.9566], ["O", 0.1448, 0.5693, 0.1699], ["O", 0.0932, 0.2019, 0.3319], ["Al", 0.4364, 0.3462, 0.5131], ["Al", 0.2061, 0.4943, 0.4785], ["N", 0.137, 0.18, 0.9686], ["O", 0.5102, 0.377, 0.1483], ["N", 0.9726, 0.5602, 0.7701], ["Al", 0.0194, 0.433, 0.8647], ["Al", 0.6188, 0.8334, 0.1215], ["O", 0.1053, 0.437, 0.9971], ["Al", 0.1927, 0.9421, 0.2536], ["Al", 0.8258, 0.9625, 0.2467], ["N", 0.3568, 0.944, 0.5767], ["O", 0.1001, 0.9064, 0.9996], ["N", 0.9721, 0.7445, 0.5493], ["N", 0.0675, 0.7752, 0.7669], ["Ga", 0.8135, 0.4078, 0.5094], ["Al", 0.026, 0.3145, 0.4097], ["N", 0.3906, 0.2643, 0.9436], ["Al", 0.4372, 0.8051, 0.6416], ["O", 0.7053, 0.9625, 0.136], ["Al", 0.2517, 0.1844, 0.34], ["Al", 0.566, 0.4113, 0.2901], ["N", 0.8853, 0.0612, 0.996], ["Al", 0.8188, 0.4338, 0.2273], ["Al", 0.3657, 0.6611, 0.8601], ["O", 0.8112, 0.6578, 0.3624], ["O", 0.5277, 0.6781, 0.3323], ["Al", 0.9949, 0.8277, 0.414], ["O", 0.7551, 0.3581, 0.0973], ["Al", 0.8815, 0.7035, 0.2299], ["Al", 0.4162, 0.0173, 0.1909], ["O", 0.7025, 0.0055, 0.8697], ["Al", 0.1931, 0.2511, 0.5907], ["N", 0.6463, 0.2683, 0.2957], ["Al", 0.6612, 0.175, 0.5875], ["O", 0.1468, 0.3711, 0.7892], ["O", 0.1989, 0.7972, 0.1974], ["N", 0.312, 0.0256, 0.3197], ["O", 0.5427, 0.027, 0.3721], ["Al", 0.784, 0.2012, 0.3517], ["O", 0.6278, 0.1774, 0.0063], ["O", 0.7995, 0.5479, 0.5788], ["Al", 0.3423, 0.0384, 0.721], ["O", 0.7615, 0.1183, 0.4801], ["O", 0.6031, 0.2266, 0.7666], ["O", 0.9211, 0.3058, 0.8878], ["O", 0.7251, 0.4347, 0.8291], ["N", 0.2539, 0.3125, 0.1786], ["Al", 0.9494, 0.7108, 0.8701], ["O", 0.4399, 0.6615, 0.566], ["O", 0.0522, 0.2973, 0.5563], ["N", 0.5483, 0.7979, 0.9862], ["Al", 0.4168, 0.9897, 0.4367], ["O", 0.9129, 0.8544, 0.1701], ["O", 0.9853, 0.0799, 0.8005], ["Al", 0.5942, 0.9842, 0.7628], ["O", 0.867, 0.9139, 0.3924], ["Ga", 0.2498, 0.2478, 0.8627], ["O", 0.0329, 0.6864, 0.0087], ["N", 0.2767, 0.5869, 0.3653], ["Al", 0.5154, 0.1875, 0.886], ["O", 0.6415, 0.031, 0.6271], ["N", 0.2847, 0.7503, 0.9605], ["Al", 0.1629, 0.6727, 0.2806], ["Al", 0.6689, 0.6532, 0.3034], ["N", 0.5678, 0.833, 0.7315], ["O", 0.3798, 0.2639, 0.3797]]}, "structure_after_r2scan": {"lattice_angstrom": [[11.405, 0.323, -0.32], [0.323, 11.577, 0.089], [-0.32, 0.089, 11.648]], "sites_fractional": [["Al", 0.9926, 0.1492, 0.2034], ["Al", 0.2109, 0.8185, 0.8288], ["Al", 0.6528, 0.3577, 0.7196], ["O", 0.8897, 0.8542, 0.9125], ["O", 0.4828, 0.4559, 0.4088], ["Al", 0.6353, 0.2804, 0.1298], ["Al", 0.9517, 0.9162, 0.0354], ["O", 0.5259, 0.6217, 0.8258], ["Al", 0.3892, 0.2749, 0.1056], ["Ga", 0.2296, 0.4483, 0.2561], ["O", 0.6738, 0.5079, 0.2642], ["Al", 0.1904, 0.9927, 0.5111], ["O", 0.4913, 0.8741, 0.1812], ["O", 0.2274, 0.967, 0.8084], ["Al", 0.1267, 0.2994, 0.0737], ["N", 0.8531, 0.1114, 0.2444], ["Al", 0.7291, 0.0618, 0.0116], ["O", 0.1201, 0.4262, 0.3742], ["N", 0.7682, 0.7033, 0.8006], ["O", 0.1222, 0.9084, 0.3996], ["O", 0.988, 0.2742, 0.1183], ["N", 0.3237, 0.9799, 0.0639], ["Al", 0.4077, 0.8461, 0.0357], ["Al", 0.6153, 0.742, 0.8552], ["Al", 0.1094, 0.0604, 0.7421], ["N", 0.7118, 0.7968, 0.5267], ["O", 0.8993, 0.5155, 0.9686], ["Al", 0.8243, 0.6844, 0.5098], ["O", 0.7202, 0.7378, 0.1942], ["Al", 0.8543, 0.9865, 0.8286], ["N", 0.8386, 0.9267, 0.6795], ["N", 0.2885, 0.3777, 0.5763], ["Al", 0.1787, 0.0308, 0.0315], ["N", 0.8659, 0.3483, 0.3672], ["O", 0.9077, 0.554, 0.1851], ["O", 0.4637, 0.0681, 0.8027], ["Al", 0.7237, 0.8093, 0.68], ["N", 0.2238, 0.1638, 0.7172], ["O", 0.46, 0.1523, 0.1865], ["O", 0.0212, 0.713, 0.3196], ["O", 0.7574, 0.3012, 0.6201], ["O", 0.0985, 0.0338, 0.1684], ["Al", 0.0506, 0.652, 0.668], ["Al", 0.7594, 0.9529, 0.5208], ["O", 0.3372, 0.5346, 0.7829], ["O", 0.533, 0.4272, 0.6366], ["Al", 0.9847, 0.866, 0.6567], ["Al", 0.2352, 0.4578, 0.7059], ["Al", 0.9727, 0.1735, 0.9304], ["Ga", 0.5236, 0.181, 0.3471], ["Al", 0.4313, 0.6071, 0.4217], ["Al", 0.1627, 0.7612, 0.051], ["Al", 0.0154, 0.547, 0.0728], ["O", 0.212, 0.1423, 0.4887], ["O", 0.0821, 0.9782, 0.6143], ["Ga", 0.4687, 0.5572, 0.6912], ["O", 0.3341, 0.7646, 0.7502], ["Ga", 0.8141, 0.5579, 0.7485], ["O", 0.1574, 0.5615, 0.6079], ["O", 0.5513, 0.237, 0.5137], ["Al", 0.8108, 0.4012, 0.9552], ["O", 0.1461, 0.5693, 0.1723], ["O", 0.0872, 0.2007, 0.3189], ["Al", 0.438, 0.3447, 0.5115], ["Al", 0.2053, 0.4942, 0.4826], ["N", 0.1351, 0.1764, 0.9678], ["O", 0.5011, 0.3754, 0.1466], ["N", 0.9789, 0.5654, 0.7745], ["Al", 0.0222, 0.4367, 0.8669], ["Al", 0.6235, 0.8373, 0.1156], ["O", 0.1052, 0.435, 0.0032], ["Al", 0.1865, 0.9368, 0.2618], ["Al", 0.8254, 0.962, 0.2405], ["N", 0.3505, 0.9477, 0.5793], ["O", 0.1024, 0.9009, 0.9975], ["N", 0.9739, 0.7448, 0.5513], ["N", 0.0686, 0.7752, 0.7699], ["Ga", 0.8548, 0.3861, 0.5295], ["Al", 0.0247, 0.3153, 0.3938], ["N", 0.3828, 0.2629, 0.9475], ["Al", 0.4324, 0.8067, 0.6461], ["O", 0.705, 0.9641, 0.1269], ["Al", 0.2489, 0.1839, 0.3338], ["Al", 0.5632, 0.4132, 0.2887], ["N", 0.887, 0.0637, 0.9958], ["Al", 0.8139, 0.4436, 0.2295], ["Al", 0.3791, 0.6592, 0.8651], ["O", 0.8135, 0.6461, 0.3666], ["O", 0.5226, 0.6798, 0.3417], ["Al", 0.9945, 0.8247, 0.4174], ["O", 0.7536, 0.3713, 0.0938], ["Al", 0.879, 0.7015, 0.2369], ["Al", 0.412, 0.0095, 0.1923], ["O", 0.7005, 0.0145, 0.8661], ["Al", 0.1849, 0.2542, 0.589], ["N", 0.645, 0.2678, 0.2915], ["Al", 0.6791, 0.1737, 0.5759], ["O", 0.1504, 0.376, 0.7923], ["O", 0.1979, 0.7944, 0.2016], ["N", 0.3086, 0.021, 0.3196], ["O", 0.5449, 0.0263, 0.3885], ["Al", 0.7882, 0.2012, 0.3485], ["O", 0.6248, 0.1835, 0.0131], ["O", 0.8165, 0.5363, 0.5805], ["Al", 0.3341, 0.0372, 0.7246], ["O", 0.7726, 0.112, 0.4742], ["O", 0.6017, 0.2389, 0.7812], ["O", 0.9217, 0.3145, 0.8845], ["O", 0.727, 0.4429, 0.8205], ["N", 0.2509, 0.3042, 0.1847], ["Al", 0.9445, 0.7137, 0.8664], ["O", 0.4373, 0.6652, 0.5693], ["O", 0.0319, 0.3095, 0.5479], ["N", 0.5508, 0.7965, 0.9821], ["Al", 0.4162, 0.9945, 0.4446], ["O", 0.914, 0.8515, 0.168], ["O", 0.975, 0.0859, 0.7994], ["Al", 0.5926, 0.9952, 0.7543], ["O", 0.8589, 0.9068, 0.3858], ["Ga", 0.2422, 0.2415, 0.8645], ["O", 0.0343, 0.6863, 0.0075], ["N", 0.275, 0.5823, 0.3728], ["Al", 0.5116, 0.1955, 0.8871], ["O", 0.6402, 0.039, 0.6217], ["N", 0.2915, 0.7426, 0.9656], ["Al", 0.1633, 0.6708, 0.2824], ["Al", 0.6643, 0.6564, 0.3076], ["N", 0.5691, 0.8422, 0.7286], ["O", 0.3751, 0.2559, 0.3877]]}, "run_times": ["r²SCAN and HSE06 on the channel's crystal in our DFT code (4 atoms): 11 s on 16 vCPUs (Intel Xeon).", "melt, quench and vibrations of the glass with PET-MAD, 6 runs (129 atoms): 2,273 to 2,385 s each on 4 vCPUs (AMD EPYC).", "r²SCAN relaxation of the glass in our DFT code, 6 runs (129 atoms): 110 to 417 s each on 16 vCPUs (AMD EPYC, Intel Xeon).", "levels of the glass in our DFT code, once with HSE06 and twice with dielectric-dependent PBE0, 6 runs (129 atoms): 195 to 565 s each on 16 vCPUs (Intel Xeon).", "melt and quench of the insulator on the channel with PET-MAD, 10 runs (314 atoms): 904 to 1,890 s each on 16 vCPUs (AMD EPYC, Intel Xeon).", "r²SCAN relaxation of the stack in our DFT code, 10 runs (404 atoms): 297 to 702 s each on 16 vCPUs (AMD EPYC, Intel Xeon)."]}